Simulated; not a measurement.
{"formula": "RuAl6", "space_group": "Cmcm", "property": "phonon-limited electrical resistivity", "method": {"name": "An attempt at harmonic phonons and their coupling to the electrons by linear response in r²SCAN, without spin–orbit coupling", "program": "dft", "known_error": "In our tests, several metals that have been made had an imaginary phonon in PBEsol, and of the 48 that didn't, three had one in r²SCAN."}, "values": {"resistivity_300K_microohm_cm": null}, "structure": {"cell": {"a": 7.463, "b": 6.514, "c": 8.934}, "sites": [["Ru", "4c", 0, 0.0354, 0.25], ["Al", "8e", 0.1805, 0, 0], ["Al", "8f", 0, 0.3577, 0.0987], ["Al", "8g", 0.1804, 0.7012, 0.25]], "relaxed_in": "r²SCAN", "starting_structure": "a calculated one from the Materials Project"}, "ground_state": {"method": "r²SCAN", "program": "dft", "energy_above_hull_meV_per_atom": 0, "magnetic_order": "none"}, "notes_on_the_results": {"notes": ["No value is given. Its phonons are real at the calculated wavevectors but come out imaginary between them, as they do in a crystal that is nearly unstable, or on a mesh that is too coarse. One such is 1.6i meV, which may be a real instability or the interpolation's fault. There were 3 runs, in which the phonons' mesh, the k-points and the Fermi surface's mesh stood for supercells of the following widths. At 11, 33 and 88 Å, some phonons came out imaginary between the calculated wavevectors. At 13, 39 and 104 Å, the same happened. At 16, 32 and 95 Å, the same happened. No larger mesh was tried, by our limits on a calculation's memory and time."]}, "run_times": {"this_property": ["r²SCAN single point (14 atoms, 48 k-points): 6 s on 4 vCPUs (AMD EPYC).", "r²SCAN single point (14 atoms, 400 k-points): 9 s on 16 vCPUs (AMD EPYC).", "r²SCAN relaxation (14 atoms, 192 k-points, 4 steps): 9 s on 16 vCPUs (AMD EPYC).", "r²SCAN DFPT electron–phonon coupling with its ground state, Boltzmann resistivity and Eliashberg equations, completed despite an imaginary phonon, 3 runs (14 atoms): from 28 min to 50 min (both of those: 216 k-points, 8-point q-mesh, 4,096-point fine k- and q-mesh) on 60 vCPUs (Intel Xeon), summing to 1.8 h.", "Together these used 107 vCPU-hours."]}}